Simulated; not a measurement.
{"material": "ZnO with Li on 25% of the cation sites and Sc on 25% of the cation sites, stress-free", "series": ["ZnO with 12 Li on cation sites and 12 X on cation sites, in a cell of 48 formula units, stress-free: the element X changes", "ZnO with n Li on cation sites and n Sc on cation sites, in a cell of 48 formula units, stress-free: the number n changes"], "method": "Plane-wave PAW DFT in our DFT code, with static nuclei, in a neutral periodic cell of 48 formula units, Zn24Li12Sc12O48. Structures were searched with the learned potential PET-MAD, which also proposed the steps, and relaxed on r²SCAN+rVV10's forces at the k-point (¼, ¼, ¼). Values in r²SCAN, PBEsol and LDA are each relaxed again in that functional, on its own lattice, and HSE06's are single points on the r²SCAN+rVV10 structures. Energies, gaps and charges are taken on four k-points that include Γ, after a search for lower electronic states, which also tries spin in the main method, and in the others if the gap is narrow. A gap is between the last filled and the first empty level there, a defect's included. The smooth cutoff is centred at 570 eV, or 510 eV in HSE06. The cell's size and c/a are free, and it keeps its hexagonal or cubic shape. The cations are in one fixed quasi-random arrangement. Coordinations are Hoppe's effective ones, with their weighted bond lengths. The layered structure is the wurtzite's own cell, relaxed with each column's mean buckling held at zero, so it needn't be a minimum. Rock salt and zinc blende have a quasi-random arrangement of their own. Two cells' levels are lined up by the mean electrostatic potential at their O atoms. There is no vibrational, surface or interface energy.", "known_errors": ["The checks against measurements give mean differences, for r²SCAN+rVV10 unless another method is named. Our marks were set beforehand. A value's is in brackets, and changes between compositions or stresses have to be within 50% of their size, with 80% going the right way.", "The lattice constant a, against AlScN and GaScN films: 0.8% off on 13 values (mark 1%); the changes are 31% off; 9 of 9 go the right way. This met our marks.", "The ratio c/a, against AlScN, AlBN, GaScN and ZnMgO films: 0.9% off on 20 values (mark 1.5%); the changes are 33% off; 12 of 12 go the right way. This met our marks.", "The HSE06 gap, against AlScN, AlBN, AlYN and ZnMgO films: 12% off on 13 values (mark 10%); the changes are 39% off; 7 of 8 go the right way. This missed our marks.", "The dopant's share past which rock salt is lower than wurtzite, against where it first appears in films: 33% off on 4 values (mark 25%). This missed our marks. It's 49% against 35 to 40% in AlScN, 37% against 58% in ZnMgO, and 19% against 30% in AlCrN.", "Other dopants weren't checked, nor the effects of vacancies or strain.", "VASP's r²SCAN+rVV10 differs by 1% on 7 energies (of 339 meV per formula unit on average).", "In undoped crystals, on 33 energies (of 350 meV per formula unit on average), the differences from the RPA are 3% for r²SCAN+rVV10, 5% for r²SCAN, 9% for PBEsol, 6% for LDA and 4% for HSE06.", "A doped cell's stress-free phases are searched twice, the second time harder. So a lower form may remain.", "Another quasi-random arrangement of the dopants changed 36 energies between phases by 5% on average, and 27 meV per formula unit at most."], "energy_over_the_wurtzite_phase_meV_per_formula_unit": {"layered hexagonal (held flat)": {"r²SCAN+rVV10": -1.5, "r²SCAN": 2.1, "PBEsol": 2.7, "LDA": 0.5, "HSE06": 4.5, "methods_agree_on_the_sign": "too close to tell"}, "rock salt": {"r²SCAN+rVV10": -134.7, "r²SCAN": -94.3, "PBEsol": -82.5, "LDA": -110.9, "HSE06": -58.9, "methods_agree_on_the_sign": "yes"}, "zinc blende": {"r²SCAN+rVV10": 68.0, "r²SCAN": 62.6, "PBEsol": 54.0, "LDA": 62.3, "HSE06": 61.3, "methods_agree_on_the_sign": "yes"}}, "lowest_of_these": {"r²SCAN+rVV10": "rock salt", "r²SCAN": "rock salt", "PBEsol": "rock salt", "LDA": "rock salt", "HSE06": "rock salt"}, "changes": {"from": "ZnO, stress-free", "the layered hexagonal (held flat) phase's energy over the wurtzite phase's, in meV per formula unit": {"r²SCAN+rVV10": -109.1, "r²SCAN": -116.7, "PBEsol": -119.0, "LDA": -123.9, "HSE06": -126.7, "methods_agree_on_the_sign": "yes"}, "the rock salt phase's energy over the wurtzite phase's, in meV per formula unit": {"r²SCAN+rVV10": -286.4, "r²SCAN": -300.2, "PBEsol": -306.7, "LDA": -327.6, "HSE06": -322.3, "methods_agree_on_the_sign": "yes"}, "the zinc blende phase's energy over the wurtzite phase's, in meV per formula unit": {"r²SCAN+rVV10": 50.6, "r²SCAN": 44.6, "PBEsol": 40.0, "LDA": 49.1, "HSE06": 38.4, "methods_agree_on_the_sign": "yes"}, "the wurtzite phase's gap, in eV": {"r²SCAN+rVV10": 0.74, "r²SCAN": 0.76, "PBEsol": 0.82, "LDA": 0.82, "HSE06": 0.52, "methods_agree_on_the_sign": "yes"}, "the wurtzite phase's last filled and first empty levels, in eV": {"HSE06": [0.26, 0.78]}}, "phases": {"wurtzite": {"search": "PET-MAD relaxed 51 starts, of which 50 kept this phase, and r²SCAN+rVV10 refined 4.", "r²SCAN+rVV10": {"a_A": 3.399, "c_A": 4.635, "c_over_a": 1.364, "mean_u": 0.4395, "least_and_most_buckling_of_a_column_A": [0.2, 0.43], "volume_per_cation_site_A3": 23.19, "by_element": {"Zn": {"coordination": 3.9, "bond_A": 1.979, "bader_charge_e": 1.28}, "Li": {"coordination": 3.6, "bond_A": 1.966, "bader_charge_e": 0.89}, "Sc": {"coordination": 4.4, "bond_A": 2.025, "bader_charge_e": 2.03}, "O": {"coordination": 4.0, "bond_A": 1.997, "bader_charge_e": -1.37}}}, "r²SCAN": {"a_A": 3.382, "c_A": 4.746}, "PBEsol": {"a_A": 3.372, "c_A": 4.745}, "LDA": {"a_A": 3.335, "c_A": 4.661}, "gap_eV": {"r²SCAN+rVV10": 1.95, "r²SCAN": 2.02, "PBEsol": 1.54, "LDA": 1.63, "HSE06": 3.09}}, "layered hexagonal (held flat)": {"r²SCAN+rVV10": {"a_A": 3.485, "c_A": 4.354, "c_over_a": 1.249, "mean_u": 0.5, "least_and_most_buckling_of_a_column_A": [0.0, 0.0], "volume_per_cation_site_A3": 22.89, "by_element": {"Zn": {"coordination": 4.3, "bond_A": 2.022, "bader_charge_e": 1.29}, "Li": {"coordination": 4.1, "bond_A": 2.041, "bader_charge_e": 0.9}, "Sc": {"coordination": 4.6, "bond_A": 2.03, "bader_charge_e": 2.02}, "O": {"coordination": 4.4, "bond_A": 2.036, "bader_charge_e": -1.38}}}, "r²SCAN": {"a_A": 3.496, "c_A": 4.366}, "PBEsol": {"a_A": 3.488, "c_A": 4.36}, "LDA": {"a_A": 3.444, "c_A": 4.304}, "gap_eV": {"r²SCAN+rVV10": 1.79, "r²SCAN": 1.86, "PBEsol": 1.38, "LDA": 1.43, "HSE06": 2.94}, "last_filled_and_first_empty_levels'_shifts_from_the_wurtzite_phase_eV": {"HSE06": [0.21, 0.06]}}, "rock salt": {"search": "PET-MAD relaxed 51 starts, of which 51 kept this phase, and r²SCAN+rVV10 refined 2.", "r²SCAN+rVV10": {"a_A": 4.276, "volume_per_cation_site_A3": 19.55, "by_element": {"Zn": {"coordination": 5.8, "bond_A": 2.122, "bader_charge_e": 1.32}, "Sc": {"coordination": 5.8, "bond_A": 2.101, "bader_charge_e": 2.06}, "Li": {"coordination": 5.6, "bond_A": 2.157, "bader_charge_e": 0.9}, "O": {"coordination": 5.8, "bond_A": 2.13, "bader_charge_e": -1.4}}}, "r²SCAN": {"a_A": 4.29}, "PBEsol": {"a_A": 4.28}, "LDA": {"a_A": 4.228}, "gap_eV": {"r²SCAN+rVV10": 3.22, "r²SCAN": 3.21, "PBEsol": 2.54, "LDA": 2.75, "HSE06": 4.4}, "last_filled_and_first_empty_levels'_shifts_from_the_wurtzite_phase_eV": {"HSE06": [-0.58, 0.73]}}, "zinc blende": {"search": "PET-MAD relaxed 51 starts, of which 51 kept this phase, and r²SCAN+rVV10 refined 2.", "r²SCAN+rVV10": {"a_A": 4.57, "volume_per_cation_site_A3": 23.86, "by_element": {"Zn": {"coordination": 3.8, "bond_A": 1.962, "bader_charge_e": 1.25}, "Sc": {"coordination": 3.9, "bond_A": 1.981, "bader_charge_e": 2.0}, "Li": {"coordination": 3.7, "bond_A": 1.961, "bader_charge_e": 0.89}, "O": {"coordination": 3.9, "bond_A": 1.976, "bader_charge_e": -1.35}}}, "r²SCAN": {"a_A": 4.587}, "PBEsol": {"a_A": 4.577}, "LDA": {"a_A": 4.515}, "gap_eV": {"r²SCAN+rVV10": 2.07, "r²SCAN": 2.1, "PBEsol": 1.61, "LDA": 1.72, "HSE06": 3.19}, "last_filled_and_first_empty_levels'_shifts_from_the_wurtzite_phase_eV": {"HSE06": [-0.23, -0.12]}}}, "r²SCAN+rVV10_structure_of_the_wurtzite_phase": {"cell_A": [[10.196, 0.0, 0.0], [0.0, 11.774, 0.0], [0.0, 0.0, 9.271]], "fractional_positions": {"Zn": "0.0006 0.0038 0.0201; 0.1663 0.2452 0.0215; 0.0078 0.0054 0.4795; 0.1668 0.2500 0.4810; 0.0135 0.1659 0.7400; 0.1937 0.4045 0.7580; 0.0023 0.6647 0.2489; 0.0016 0.4926 0.5193; 0.9926 0.6648 0.7496; 0.3234 0.1584 0.2555; 0.4953 0.4069 0.2348; 0.4948 0.2451 0.5305; 0.4906 0.9278 0.2424; 0.4877 0.9686 0.7711; 0.8422 0.2347 0.9991; 0.6622 0.0030 0.4949; 0.8326 0.2403 0.5014; 0.6735 0.1670 0.7642; 0.8304 0.4056 0.7533; 0.6602 0.4898 0.9841; 0.8387 0.9201 0.2550; 0.6645 0.4916 0.5155; 0.8317 0.7478 0.4872; 0.6849 0.6577 0.7691", "Li": "0.0078 0.1637 0.2623; 0.1674 0.4110 0.2478; 0.1670 0.9275 0.2537; 0.1697 0.9470 0.7562; 0.3171 0.0094 0.0085; 0.3249 0.0080 0.5028; 0.3093 0.1572 0.7428; 0.4956 0.4243 0.7606; 0.3325 0.4929 0.0133; 0.3293 0.6464 0.7721; 0.6769 0.9902 0.0077; 0.8432 0.7615 0.0116", "Sc": "0.0067 0.4972 0.9804; 0.1589 0.7650 0.9725; 0.1645 0.7569 0.5195; 0.4862 0.2486 0.9665; 0.5047 0.7598 0.9659; 0.3301 0.6703 0.2226; 0.3341 0.4929 0.4854; 0.5047 0.7537 0.5271; 0.6610 0.1592 0.2301; 0.8395 0.4103 0.2434; 0.6719 0.6645 0.2267; 0.8389 0.9211 0.7443", "O": "0.9958 0.0017 0.2332; 0.1656 0.2514 0.2316; 0.9966 0.1699 0.4706; 0.1607 0.4240 0.4607; 0.9982 0.0042 0.7039; 0.1637 0.2557 0.6994; 0.0047 0.1660 0.9597; 0.1729 0.4160 0.9715; 0.9979 0.5027 0.2026; 0.1601 0.7477 0.2075; 0.9998 0.6607 0.4740; 0.1611 0.9092 0.4661; 0.9946 0.4959 0.7404; 0.1651 0.7394 0.7370; 0.9937 0.6675 0.9691; 0.1589 0.9244 0.9639; 0.3303 0.9990 0.2155; 0.4953 0.2452 0.1978; 0.3386 0.1753 0.4670; 0.5079 0.4096 0.4608; 0.3283 0.0013 0.7032; 0.5146 0.2555 0.7426; 0.3226 0.1696 0.9579; 0.4932 0.4204 0.9808; 0.3385 0.5049 0.2415; 0.5051 0.7521 0.2046; 0.3369 0.6743 0.4571; 0.5103 0.9071 0.4634; 0.3360 0.5004 0.6987; 0.5111 0.7330 0.7418; 0.3324 0.6739 0.9920; 0.5079 0.9214 0.9710; 0.6682 0.9910 0.2238; 0.8315 0.2454 0.2206; 0.6616 0.1689 0.4558; 0.8340 0.4167 0.4654; 0.6672 0.0070 0.7158; 0.8344 0.2468 0.7208; 0.6679 0.1632 0.9902; 0.8330 0.4089 0.9878; 0.6686 0.4937 0.2168; 0.8374 0.7501 0.2338; 0.6608 0.6595 0.4563; 0.8288 0.9138 0.4838; 0.6738 0.4976 0.7321; 0.8319 0.7461 0.7083; 0.6747 0.6636 0.9929; 0.8406 0.9165 0.9578"}}, "run_times": ["one phase's search with PET-MAD, and its r²SCAN+rVV10 relaxations in our DFT code, 6 runs (96 atoms): 91 to 348 s each on 8 vCPUs (AMD EPYC, Intel Xeon).", "one route's r²SCAN+rVV10 relaxations and elastic bands in our DFT code, with starts and steps from PET-MAD (96 atoms): 798 s on 8 vCPUs (Intel Xeon).", "r²SCAN+rVV10 single points in our DFT code, with a search for lower electronic states and Bader charges (96 atoms): 623 s on 8 vCPUs (Intel Xeon).", "the phases, bands and saddle relaxed again in r²SCAN, in our DFT code, with steps from PET-MAD (96 atoms): 129 s on 8 vCPUs (AMD EPYC).", "r²SCAN single points in our DFT code, with a search for lower electronic states (96 atoms): 271 s on 8 vCPUs (Intel Xeon).", "the phases, bands and saddle relaxed again in PBEsol, in our DFT code, with steps from PET-MAD (96 atoms): 293 s on 8 vCPUs (AMD EPYC).", "PBEsol single points in our DFT code, with a search for lower electronic states (96 atoms): 84 s on 8 vCPUs (AMD EPYC).", "the phases, bands and saddle relaxed again in LDA, in our DFT code, with steps from PET-MAD (96 atoms): 390 s on 8 vCPUs (Intel Xeon).", "LDA single points in our DFT code, with a search for lower electronic states (96 atoms): 71 s on 8 vCPUs (Intel Xeon).", "HSE06 single points in our DFT code, with a search for lower electronic states (96 atoms): 29 s on one H100."]}